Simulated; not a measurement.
{"formula": "BaCeUS6", "space_group": "P-31c", "property": "relaxed structure and formation energy", "method": {"name": "r²SCAN+rVV10", "program": "dft", "known_error": "On compounds of Pa to Cm in our tests, with or without rVV10, it missed over 50 measured formation enthalpies by 0.07 to 0.08 eV per atom and 147 volumes by 2.2% on average. Its competing phases and elements may have used any of our builds. Put on one zero, their energies agreed within 0.13 meV per atom in nine of ten, but about one magnetic run in fifty ended in another state."}, "notes": ["A learned potential took the relaxation's first steps, and DFT finished it. No distortion of lower symmetry was looked for, except any that an order of spins or orbitals brings, so the crystal may be unstable against one.", "The values with spin–orbit coupling rest on a further run, with no atom moved. All the others leave it out. With Pa to Cm we haven't tested the coupling's effect on the formation energy against measurement, and it can differ much between functionals and between programs.", "The hull is built from a list of measured and predicted phases of these elements, in the same method. Most of those were relaxed by a learned potential and then loosely by DFT, which in a few left the potential's cell as it was.", "In our tests the cohesive energies of Th to Cm missed by up to 1 eV per atom.", "The formation energy is relative to bcc Ba, fcc Ce, α-U and orthorhombic S₈.", "Our list of phases has no other structure of this formula, so none was compared.", "r²SCAN leaves the 4f electron of trivalent Ce at the Fermi level, which can make an insulator a metal. A partly filled 4f shell has several states in r²SCAN, and a calculation can end in one that is up to 0.1 eV per atom above the lowest.", "Uranium has no stable isotope, so this crystal is radioactive.", "The gap in r²SCAN+rVV10 is typically 20 to 30% too narrow, by our tests.", "With spin–orbit coupling a gap in r²SCAN+rVV10 is usually too narrow, so it needn't be nearer the real one than the gap without."], "caution": "Some of these results are doubtful; see the notes after them.", "structure": {"cell": {"a": 6.998, "c": 12.569}, "sites": [["Ba", "2b", 0, 0, 0], ["Ce", "2c", "1/3", "2/3", 0.25], ["U", "2d", "2/3", "1/3", 0.25], ["S", "12i", 0.0176, 0.3903, 0.6341]], "relaxed_in": "r²SCAN+rVV10", "before_relaxation": {"source": "a calculated one from the Alexandria database", "space_group": "P-31c", "cell": {"a": 7.035, "c": 13.008}, "sites": [["Ba", "2b", 0, 0, 0], ["Ce", "2c", "1/3", "2/3", 0.25], ["U", "2d", "2/3", "1/3", 0.25], ["S", "12i", 0.0179, 0.3878, 0.6386]]}}, "values": {"formation_energy_eV_per_atom": -1.754, "energy_above_hull_meV_per_atom": 139, "cohesive_energy_eV_per_atom": 5.2, "band_gap_eV": 1.2, "gap_is_direct": true, "least_direct_gap_eV": 1.2, "density_g_per_cm3": 4.41, "volume_Å3_per_atom": 29.62, "magnetic_order": "none", "formation_energy_with_spin_orbit_eV_per_atom": -1.776, "band_gap_with_spin_orbit_eV": 1.04, "least_direct_gap_with_spin_orbit_eV": 1.04, "dimensions_of_bonding": 3, "is_polar": false, "nearest_neighbours_Å": {"U–S": 2.54, "Ce–S": 2.71, "Ba–S": 3.16}, "neighbours": {"Ba": "6 S at 3.16 Å [BaS₆ octahedron, angles 86 to 94°]", "Ce": "6 S at 2.71 Å [CeS₆ octahedron, angles 76 to 98°]", "U": "6 S at 2.54 Å [US₆ octahedron, angles 82 to 98°]", "S": "1 U at 2.54 Å, 1 Ce at 2.71 Å and 1 Ba at 3.16 Å"}, "lowest_mixture_of_other_formulas": [{"formula": "BaU2S5", "space_group": "P2_1/c", "share_of_atoms": 0.444, "formation_energy_eV_per_atom": -2.038, "structure_is_from": "the Materials Project"}, {"formula": "Ba2CeS6", "space_group": "P4_2/nmc", "share_of_atoms": 0.25, "formation_energy_eV_per_atom": -1.866, "structure_is_by_analogy": true}, {"formula": "CeS3", "space_group": "P2_1/m", "share_of_atoms": 0.222, "formation_energy_eV_per_atom": -1.565, "structure_is_by_analogy": true}, {"formula": "CeS2", "space_group": "P2_1/c", "share_of_atoms": 0.083, "formation_energy_eV_per_atom": -2.07, "structure_is_from": "the Materials Project"}], "energy_above_that_mixture_meV_per_atom": 139}, "notes_on_the_results": {"notes": ["Through its 6 S, Ba shares corners with 6 Ce and 6 U. Through its 6 S, Ce shares edges with 3 U, and corners with 6 Ba. Through its 6 S, U shares edges with 3 Ce, and corners with 6 Ba.", "No moments survive from a start with parallel spins.", "The band gap is direct, at Γ.", "Its Ce comes out tetravalent, with no moment, which is doubtful in a compound without N, O, F or Cl: in our tests Ce was trivalent in all 30 such compounds that had a gap and a measured structure, though most of their formulas ask for that. So the real crystal, if it exists, may have moments on Ce, and then a narrower gap or none, whatever the method's usual error."]}, "run_times": {"relaxation_and_ground_state": ["The learned potential PET-OMat, first guess at the structure, which DFT may not use (18 atoms): 9 s on 4 vCPUs (AMD EPYC).", "r²SCAN+rVV10 single point, 3 runs (18 atoms): from 14 s (18 k-points) to 34 s (32 k-points, spin-polarised) on 4 vCPUs (Intel Xeon), summing to 76 s.", "r²SCAN+rVV10 relaxation (18 atoms, 32 k-points, 7 steps): 90 s on 16 vCPUs (Intel Xeon).", "r²SCAN+rVV10 single point with band energies (18 atoms, 32 k-points, bands at 24 k-points): 18 s on 16 vCPUs (Intel Xeon).", "r²SCAN+rVV10 single point with band energies (18 atoms, 32 k-points, bands at 3 k-points): 20 s on 4 vCPUs (Intel Xeon).", "r²SCAN+rVV10+SOC single point with band energies, 2 runs (18 atoms, 18 k-points): 15 s (bands at 9 k-points) and 26 s (with a search for the band edges over many further k-points) on 16 vCPUs (Intel Xeon).", "Together these used 47 vCPU-minutes."]}}